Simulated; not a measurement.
{"material": "amorphous SiO₂/largely crystalline HfO₂ with an oxide layer of 50% Ba and 50% Mg, at 10.9×10¹⁴ cations/cm²", "family": "thinner and thicker dipole layers between amorphous silica and largely crystalline hafnia", "design": {"dopant": "Ba", "codopant": "Mg", "share": 50, "cations": 12}, "added_cations_1e14_per_cm2": {"Ba": 5.44, "Mg": 5.44}, "method": "Learned potentials made this structure. NEP89 quenched the two films, and PET-MAD relaxed them, and then, with every mass set to 25 u, melted the middle of the stack at 5000 K, held it at 3200 K for 4.5 ps, cooled it to 1400 K in 9 ps and then to 100 K, and relaxed it. r²SCAN at 500 eV (PAW, Γ point, dipole correction) then relaxed it for up to 12 steps, towards 0.12 eV/Å. Atoms tagged 0 stayed where the potentials put them, and those tagged 2 moved as one body. The undoped stacks' and crystalline oxides' values were calculated beforehand in the DFT code, with the same PAW files. A threshold shift is the vacuum step of a blank, which is the same stack with a layer of HfO₂, less this stack's. The blank's layer has as many cations as this one. What HSE06 adds to the blank is taken from a blank with eight. No cell was tested for whether bonds still join the silica to the hafnia.", "check_against_measurements": "At this dose the method failed its check. With La, Al and Y, mean shifts from the blank were 0.37 V off, where predicting no shift gives 0.29, though the three came out in the measured order. From the stack with no layer, which wasn't the check's zero, they were 0.20 V off. The measured values were interpolated or scaled from other doses, and the other elements and quantities are unchecked at this one. No measured shift was compared for Ba. Measured with Mg alone, in other stacks: −0.2 V (Ritzenthaler et al., ICICDT 2015) and −0.5 V (Sato et al., VLSI Symposium 2008), both at unknown doses.", "limits": "There is no silicon channel, gate metal or fixed charge, and the layer was put at the interface by hand. The potentials have no explicit long-range electrostatics. PET-MAD's energies favour large dipoles more than r²SCAN's do, so it probably exaggerates differences between layers. The slab's free faces can set its gap. The melt's height is fixed by an assumed volume for each oxide, which the added thickness mostly repeats.", "note": "This is one small glass. Its step scatters from glass to glass by 0.6 to 1.2 V, depending on the layer, so only the mean of many is a prediction. A state's shares are as the DFT code divides it among the atoms, and another division would give other shares.", "zero_of_the_shifts": "The blank only adds HfO₂ to HfO₂, which should shift nothing, yet its vacuum step lies 0.41 ± 0.05 V from that of the stack with no layer, for an unknown cause. So the zero of these shifts is unsure by about that much, and those from the blank were mostly more negative than the measured ones.", "threshold_shift_of_all_cells_V": {"mean": -1.386, "standard_error": 0.094, "cells": 127, "mean_from_the_stack_with_no_layer": -0.976}, "r2SCAN": {"vacuum_step_hafnia_less_silica_eV": -0.473, "slab_gap_eV": 3.785, "highest_filled_state_shares": {"O": 0.94, "Si": 0.0, "Hf": 0.05, "Mg": 0.0, "Ba": 0.01}, "lowest_empty_state_shares": {"O": 0.59, "Si": 0.09, "Hf": 0.03, "Mg": 0.03, "Ba": 0.25}, "threshold_shift_V": -0.539, "largest_force_left_eV_per_angstrom": 0.081, "dopants": {"Ba": {"effective_coordination_number": 5.75, "oxygen_bond_angstrom": 2.683, "share_of_its_oxygens_on_Si": 0.52, "share_of_its_oxygens_on_Hf": 0.52}, "Mg": {"effective_coordination_number": 4.21, "oxygen_bond_angstrom": 2.011, "share_of_its_oxygens_on_Si": 0.42, "share_of_its_oxygens_on_Hf": 0.62}}, "Si_O_Si_bridges": 42, "oxygens_on_one_Si": 12, "O_O_bonds": 0}, "structure_from_the_learned_potentials": {"cell_angstrom": [10.5, 10.5, 30.0], "elements": "O O Si O O O O O O Si Si O Si Si Si O O O Si O O O Si O O O Si Si O O Si O O O Si O Si O O Si O O O O O Si O Si O Si Si O O Si Si Si O O O O O Si O O O O Si Si O O O O Hf O O Hf Hf O O Hf O O O Hf O O O O O O O O O Hf O O O Hf Hf O O Hf O Hf O O Hf O Hf O Hf O O O Hf O Hf Hf O O O O O Hf Hf O Hf Hf Hf Hf O O O O O O Hf O O O O Hf O O O Mg Ba O O O O Ba O Mg O O O Mg O Ba O Ba Mg O Mg Ba Ba Mg", "tags": "011110111000001011111011111000010110111000100010011000110110111011010101211221211111222112112222112221111222212121111222221121121111112211222222111111111111111111111111", "positions_angstrom": [[4.499, 5.243, 8.009], [1.964, 2.7, 9.715], [4.249, 4.077, 11.845], [8.877, 9.876, 11.984], [6.327, 0.872, 13.377], [5.368, 9.921, 7.839], [7.543, 6.214, 15.62], [7.344, 5.278, 13.028], [0.156, 6.798, 9.673], [0.792, 3.009, 8.66], [7.914, 2.068, 6.385], [8.447, 5.785, 8.519], [2.76, 0.124, 5.645], [0.438, 2.083, 5.875], [9.159, 6.261, 9.913], [2.792, 8.955, 5.232], [1.525, 8.645, 10.826], [6.549, 9.054, 11.716], [1.535, 7.051, 10.48], [8.018, 7.779, 13.421], [8.373, 7.395, 10.753], [0.823, 3.657, 5.49], [2.672, 6.256, 13.264], [6.132, 0.771, 9.863], [7.831, 0.699, 15.563], [8.179, 2.907, 11.69], [1.813, 2.268, 11.256], [3.788, 9.513, 8.033], [1.086, 4.467, 7.941], [6.609, 2.054, 5.38], [2.963, 7.455, 6.062], [5.147, 7.251, 9.778], [4.731, 3.863, 5.755], [5.653, 3.409, 12.316], [4.234, 6.027, 9.409], [4.02, 1.155, 5.226], [0.405, 6.372, 14.932], [2.664, 6.455, 9.527], [1.632, 5.502, 14.312], [8.201, 5.135, 7.062], [9.337, 1.757, 5.632], [6.716, 5.608, 6.493], [9.37, 5.012, 10.948], [8.079, 3.522, 7.089], [2.84, 0.066, 7.264], [6.01, 0.874, 8.255], [3.845, 5.12, 13.013], [5.057, 2.26, 5.913], [9.622, 5.495, 6.291], [9.587, 3.429, 11.0], [7.173, 3.693, 12.77], [3.342, 8.028, 7.539], [1.396, 0.926, 5.185], [5.08, 5.308, 6.48], [2.635, 9.797, 11.023], [8.064, 6.292, 14.101], [7.493, 1.018, 7.576], [1.8, 0.66, 11.411], [1.724, 6.325, 11.924], [1.676, 6.366, 6.079], [4.374, 4.725, 10.426], [6.786, 1.599, 14.73], [9.88, 2.924, 9.493], [4.261, 6.503, 5.682], [3.453, 9.801, 9.58], [9.625, 5.801, 14.09], [0.707, 5.04, 6.429], [8.04, 8.505, 11.895], [0.707, 1.94, 7.457], [3.107, 2.888, 12.026], [5.08, 1.998, 7.526], [7.56, 3.002, 14.186], [9.098, 4.606, 23.276], [2.278, 7.454, 17.77], [9.172, 10.09, 21.094], [3.847, 2.019, 24.382], [7.347, 2.02, 24.384], [3.249, 7.549, 13.902], [5.596, 5.968, 24.757], [2.109, 5.191, 17.465], [1.944, 10.001, 21.143], [5.636, 10.244, 21.221], [2.869, 0.708, 16.183], [9.08, 9.094, 19.287], [0.343, 8.742, 23.0], [9.1, 3.163, 24.806], [3.846, 8.741, 22.997], [2.159, 1.966, 21.164], [3.729, 5.32, 16.408], [3.851, 6.02, 22.798], [0.439, 7.944, 15.14], [2.072, 4.82, 21.241], [7.341, 8.74, 22.999], [9.091, 9.854, 23.283], [7.345, 6.021, 22.798], [9.092, 0.72, 24.756], [2.354, 7.262, 20.698], [0.559, 6.103, 20.715], [5.594, 9.858, 23.286], [7.351, 3.491, 22.99], [2.096, 3.161, 24.8], [1.623, 1.387, 17.492], [3.208, 1.862, 18.828], [4.009, 6.015, 20.685], [7.855, 5.296, 18.802], [0.347, 6.022, 22.797], [5.599, 4.608, 23.275], [5.596, 0.723, 24.763], [0.344, 7.265, 24.386], [0.487, 4.959, 19.065], [3.845, 7.266, 24.386], [3.733, 9.771, 19.238], [9.091, 8.409, 24.811], [3.292, 4.851, 19.051], [9.271, 3.749, 19.361], [5.624, 4.704, 21.057], [7.032, 6.173, 20.621], [0.345, 2.018, 24.38], [2.095, 5.966, 24.753], [3.849, 3.49, 22.988], [2.095, 0.719, 24.753], [0.343, 0.771, 22.797], [7.82, 0.172, 18.821], [7.221, 0.932, 20.672], [7.342, 7.265, 24.387], [7.642, 7.83, 19.572], [0.428, 1.049, 20.716], [2.095, 9.853, 23.281], [7.225, 7.072, 17.538], [2.059, 8.793, 19.481], [8.932, 8.344, 17.357], [9.146, 5.156, 21.07], [0.61, 10.273, 18.885], [0.46, 2.426, 19.188], [3.853, 0.771, 22.799], [2.095, 8.408, 24.809], [3.874, 0.849, 20.576], [5.649, 1.89, 19.946], [7.342, 0.771, 22.8], [0.347, 3.491, 22.986], [5.592, 8.412, 24.815], [2.099, 4.605, 23.275], [9.095, 5.968, 24.755], [5.598, 3.165, 24.801], [3.87, 9.553, 11.963], [0.293, 7.702, 17.183], [5.219, 8.959, 14.017], [5.634, 2.134, 15.728], [5.783, 8.196, 16.7], [1.69, 3.332, 16.795], [0.292, 5.821, 16.476], [9.702, 3.506, 15.694], [8.428, 2.906, 17.778], [8.68, 1.039, 17.283], [5.445, 7.281, 21.032], [5.554, 6.351, 18.576], [0.107, 7.736, 19.515], [5.182, 9.041, 10.443], [10.429, 1.102, 16.416], [10.113, 10.12, 14.281], [0.39, 2.873, 11.869], [3.445, 2.996, 14.901], [2.181, 3.382, 19.853], [8.876, 2.251, 20.687], [7.098, 0.546, 11.578], [5.223, 0.145, 17.429], [5.623, 3.782, 18.12], [4.26, 7.061, 17.219]]}, "structure_after_r2SCAN": {"cell_angstrom": [10.5, 10.5, 30.0], "elements": "O O Si O O O O O O Si Si O Si Si Si O O O Si O O O Si O O O Si Si O O Si O O O Si O Si O O Si O O O O O Si O Si O Si Si O O Si Si Si O O O O O Si O O O O Si Si O O O O Hf O O Hf Hf O O Hf O O O Hf O O O O O O O O O Hf O O O Hf Hf O O Hf O Hf O O Hf O Hf O Hf O O O Hf O Hf Hf O O O O O Hf Hf O Hf Hf Hf Hf O O O O O O Hf O O O O Hf O O O Mg Ba O O O O Ba O Mg O O O Mg O Ba O Ba Mg O Mg Ba Ba Mg", "tags": "011110111000001011111011111000010110111000100010011000110110111011010101211221211111222112112222112221111222212121111222221121121111112211222222111111111111111111111111", "positions_angstrom": [[4.499, 5.243, 8.009], [1.995, 2.682, 9.671], [4.354, 3.995, 11.82], [8.876, 9.75, 12.043], [6.353, 0.714, 13.409], [5.368, 9.921, 7.839], [7.644, 5.968, 15.653], [7.39, 5.127, 13.062], [0.198, 6.764, 9.688], [0.792, 3.009, 8.66], [7.914, 2.068, 6.385], [8.447, 5.785, 8.519], [2.76, 0.124, 5.645], [0.438, 2.083, 5.875], [9.195, 6.22, 9.912], [2.792, 8.955, 5.232], [1.621, 8.541, 10.939], [6.552, 8.902, 11.78], [1.579, 6.965, 10.515], [8.113, 7.599, 13.459], [8.401, 7.33, 10.762], [0.823, 3.657, 5.49], [2.691, 6.08, 13.222], [6.155, 0.694, 9.866], [7.94, 0.5, 15.551], [8.276, 2.819, 11.737], [1.876, 2.228, 11.21], [3.788, 9.513, 8.033], [1.086, 4.467, 7.941], [6.609, 2.054, 5.38], [2.963, 7.455, 6.062], [5.2, 7.275, 9.722], [4.731, 3.863, 5.755], [5.727, 3.27, 12.306], [4.304, 6.02, 9.425], [4.02, 1.155, 5.226], [0.49, 6.075, 14.965], [2.729, 6.415, 9.563], [1.726, 5.266, 14.288], [8.201, 5.135, 7.062], [9.337, 1.757, 5.632], [6.716, 5.608, 6.493], [9.395, 4.96, 10.934], [8.079, 3.522, 7.089], [2.84, 0.066, 7.264], [6.01, 0.874, 8.255], [3.924, 5.007, 13.0], [5.057, 2.26, 5.913], [9.622, 5.495, 6.291], [9.642, 3.385, 11.019], [7.232, 3.546, 12.814], [3.342, 8.028, 7.539], [1.396, 0.926, 5.185], [5.08, 5.308, 6.48], [2.681, 9.755, 11.048], [8.156, 6.098, 14.138], [7.493, 1.018, 7.576], [1.817, 0.621, 11.36], [1.714, 6.12, 11.898], [1.676, 6.366, 6.079], [4.535, 4.726, 10.44], [6.859, 1.402, 14.764], [9.899, 2.883, 9.501], [4.261, 6.503, 5.682], [3.452, 9.76, 9.582], [9.701, 5.553, 14.103], [0.707, 5.04, 6.429], [8.052, 8.373, 11.953], [0.707, 1.94, 7.457], [3.2, 2.811, 11.942], [5.08, 1.998, 7.526], [7.599, 2.829, 14.223], [9.204, 4.163, 23.319], [2.36, 7.068, 17.82], [9.265, 9.673, 21.14], [3.952, 1.577, 24.424], [7.452, 1.578, 24.426], [3.212, 7.431, 13.778], [5.701, 5.526, 24.799], [2.209, 4.835, 17.519], [2.041, 9.574, 21.186], [5.739, 9.821, 21.257], [3.005, 0.393, 16.176], [9.177, 8.705, 19.334], [0.448, 8.3, 23.043], [9.205, 2.721, 24.848], [3.952, 8.299, 23.04], [2.269, 1.537, 21.204], [3.801, 4.994, 16.414], [3.956, 5.578, 22.841], [0.528, 7.639, 15.22], [2.169, 4.393, 21.274], [7.446, 8.298, 23.041], [9.196, 9.412, 23.326], [7.45, 5.579, 22.841], [9.197, 0.278, 24.799], [2.464, 6.845, 20.718], [0.675, 5.694, 20.76], [5.7, 9.416, 23.329], [7.456, 3.049, 23.033], [2.201, 2.719, 24.842], [1.749, 1.034, 17.499], [3.31, 1.445, 18.863], [4.121, 5.612, 20.734], [7.948, 4.92, 18.843], [0.452, 5.58, 22.839], [5.704, 4.166, 23.318], [5.7, 0.281, 24.805], [0.449, 6.822, 24.429], [0.58, 4.592, 19.082], [3.95, 6.824, 24.429], [3.834, 9.352, 19.257], [9.196, 7.967, 24.853], [3.397, 4.442, 19.078], [9.381, 3.35, 19.416], [5.733, 4.291, 21.071], [7.147, 5.762, 20.677], [0.45, 1.576, 24.423], [2.2, 5.524, 24.795], [3.954, 3.048, 23.031], [2.2, 0.277, 24.796], [0.448, 0.329, 22.84], [7.918, -0.218, 18.853], [7.324, 0.512, 20.721], [7.446, 6.823, 24.43], [7.744, 7.44, 19.63], [0.537, 0.644, 20.763], [2.2, 9.411, 23.324], [7.301, 6.74, 17.605], [2.148, 8.399, 19.526], [9.023, 8.001, 17.402], [9.26, 4.724, 21.111], [0.714, 9.883, 18.912], [0.571, 2.042, 19.235], [3.958, 0.329, 22.842], [2.2, 7.966, 24.852], [3.984, 0.411, 20.621], [5.75, 1.461, 19.979], [7.447, 0.329, 22.842], [0.452, 3.049, 23.029], [5.697, 7.97, 24.858], [2.204, 4.163, 23.318], [9.2, 5.526, 24.797], [5.703, 2.723, 24.844], [3.938, 9.608, 11.973], [0.376, 7.336, 17.239], [5.178, 8.81, 14.061], [5.713, 1.884, 15.791], [5.867, 7.884, 16.763], [1.794, 2.976, 16.814], [0.398, 5.462, 16.484], [9.775, 3.175, 15.749], [8.53, 2.534, 17.824], [8.792, 0.667, 17.324], [5.562, 6.861, 21.092], [5.634, 5.987, 18.606], [0.198, 7.342, 19.583], [5.24, 9.052, 10.435], [10.539, 0.753, 16.436], [10.16, 9.785, 14.33], [0.476, 2.856, 11.847], [3.546, 2.761, 14.886], [2.308, 2.961, 19.897], [8.981, 1.834, 20.728], [7.118, 0.405, 11.619], [5.335, -0.164, 17.489], [5.723, 3.414, 18.182], [4.354, 6.72, 17.266]]}, "run_times": ["melt and quench of 2 cells with the learned potential PET-MAD, 64 runs (168 atoms): 2,081 to 5,093 s each on 4 vCPUs (AMD EPYC, Intel Xeon).", "r²SCAN relaxation, 127 runs (168 atoms): 87 to 958 s each on 16 vCPUs (AMD EPYC, Intel Xeon).", "HSE06 single point, 4 runs (168 atoms): 447 to 773 s each on 16 vCPUs (AMD EPYC, Intel Xeon)."]}